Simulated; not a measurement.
{"formula": "Na2Li2TcO4", "space_group": "C2/m", "property": "electric field gradients and quadrupole couplings", "method": {"name": "r²SCAN", "program": "dft", "known_error": "In our tests on 74 crystals, none a known magnet or with a U, 83 quadrupole couplings lay typically 10% from the measured ones, but small ones can be far off, and in four salts with nearly degenerate d orbitals Fe's Mössbauer splittings were mostly 1.6 to 3 times too large."}, "notes": ["The gradients are for atoms at rest. Vzz is the tensor's principal value of largest size. A coupling is the size of eQVzz/h, for the isotope's tabulated quadrupole moment Q (Stone, IAEA, INDC(NDS)-0833, 2021). A site's number counts its element's sites in the structure's order.", "The remaining notes are on the crystal's structure and ground state.", "r²SCAN can choose the wrong magnetic order, or give one to a crystal that really has none."], "caution": "The crystal's structure or ground state is in some doubt; see the notes after the results.", "values": {"sites": {"Na": {"Vzz_1e21_V_per_m2": 1.94, "asymmetry": 0.35, "isotope": "23Na", "quadrupole_coupling_size_MHz": 4.89, "highest_NQR_line_MHz": 2.49}, "Li": {"Vzz_1e21_V_per_m2": 0.122, "asymmetry": 0.24, "isotope": "7Li", "quadrupole_coupling_size_MHz": 0.118, "highest_NQR_line_MHz": 0.059}, "Tc": {"Vzz_1e21_V_per_m2": -11.8, "asymmetry": 0.29, "isotope": "99Tc", "quadrupole_coupling_size_MHz": 36.9, "highest_NQR_line_MHz": 6.11}, "O1": {"Vzz_1e21_V_per_m2": 5.68, "asymmetry": 0.32, "isotope": "17O", "quadrupole_coupling_size_MHz": 3.51, "highest_NQR_line_MHz": 1.03}, "O2": {"Vzz_1e21_V_per_m2": -6.86, "asymmetry": 0.4, "isotope": "17O", "quadrupole_coupling_size_MHz": 4.24, "highest_NQR_line_MHz": 1.24}}}, "structure": {"cell": {"a": 10.764, "b": 3.109, "c": 7.689, "beta": 128.35}, "sites": [["Na", "4i", 0.1736, 0, 0.7853], ["Li", "4i", 0.3441, 0, 0.6213], ["Tc", "2a", 0, 0, 0], ["O", "4i", 0.2154, 0, 0.3022], ["O", "4i", 0.4376, 0, 0.111]], "relaxed_in": "r²SCAN", "starting_structure": "a calculated one from the Alexandria database"}, "ground_state": {"method": "r²SCAN", "program": "dft", "energy_above_hull_meV_per_atom": 21, "magnetic_order": "antiferromagnetic"}, "notes_on_the_results": {"notes": ["The gradients are those of the magnetic state, whose order, uneven filling of the orbitals or slight distortion can give a site a gradient or an asymmetry that the structure's symmetry forbids. Where it makes a site's atoms differ, the largest is given. Vzz runs from +1.88 to +1.94 at Na and from −6.86 to −6.54 at O2. An NQR line leaves out the hyperfine field of that order, which would split it.", "The remaining notes are on the crystal's structure and ground state.", "In its magnetic order, a distortion shifts atoms by up to 0.03 Å, which is averaged out in the structure that is given.", "Without a U, the gap in r²SCAN of a compound with moments on an open d shell can be several times too narrow."]}, "run_times": {"this_property": ["r²SCAN single point with electric field gradients (36 atoms, 120 k-points, spin-polarised): 2.0 min on 16 vCPUs (Intel Xeon)."]}}